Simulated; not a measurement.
{"formula": "Tl2MnCrS4", "space_group": "Fddd", "property": "refractive index and optical absorption", "method": {"name": "r²SCAN+rVV10 by independent particles, moved to HSE06's gap, without excitons, local fields, phonons or spin–orbit coupling", "program": "dft", "known_error": "We have no test on magnets, and in our tests on 54 other crystals with direct gaps over 1.2 eV, it missed the refractive index measured below the gap by 3% on average."}, "notes": ["Spin–orbit coupling, which is left out, may change the gap and this spectrum.", "HSE06 can open a false gap in a magnetic chalcogenide, pnictide or intermetallic compound of V, Cr, Fe, Co or Ni that is really a metal, or make a real gap far too wide: in one of our tests three times the measured one.", "The onsets share the error of HSE06's gap. In our tests on 44 magnetic insulators of 3d metals, HSE06 missed the measured gap, mostly an edge of absorption, by 0.7 eV on average, and was usually too wide.", "The remaining notes are on the crystal's structure and ground state.", "Without a U, the gap in r²SCAN+rVV10 of a compound with moments on an open d shell can be several times too narrow.", "r²SCAN+rVV10 can choose the wrong magnetic order, or give one to a crystal that really has none."], "caution": "Some of these results are doubtful; see the notes after them.", "structure": {"origin_choice": 2, "cell": {"a": 5.622, "b": 12.954, "c": 21.802}, "sites": [["Tl", "16g", 0.125, 0.125, 0.4449], ["Mn", "8a", 0.125, 0.125, 0.125], ["Cr", "8b", 0.125, 0.125, 0.625], ["S", "32h", 0.097, 0.2785, 0.933]], "relaxed_in": "r²SCAN+rVV10", "starting_structure": "a calculated one from the Alexandria database"}, "values": {"refractive_index_at_long_wavelengths": 2.72, "electronic_permittivity": 7.38, "refractive_index_at_589_nm": 3.39, "refractive_index_at_589_nm_by_polarisation": {"along a": 4.06, "along b": 2.61, "along c": 3.38}, "birefringence_at_long_wavelengths": 0.228, "birefringence_at_589_nm": 1.452, "abbe_number": null, "onset_of_direct_absorption_at_1_per_μm_eV": 1.59, "onset_above_band_gap_eV": 0.17, "onset_of_direct_absorption_at_10_per_μm_eV": 2.03, "direct_absorption_at_589_nm_per_μm": 15, "efficiency_of_an_ideal_solar_cell_0.5_μm_thick_by_direct_absorption_percent": 26.4}, "ground_state": {"method": "r²SCAN+rVV10", "program": "dft", "energy_above_hull_meV_per_atom": 118, "magnetic_order": "antiferromagnetic"}, "notes_on_the_results": {"notes": ["Every transition is moved up by 0.83 eV, which makes the least direct gap 1.56 eV, as in HSE06. The band gap in HSE06 is 1.42 eV, and without phonons nothing is absorbed between the two.", "The transition across r²SCAN+rVV10's least direct gap, at Γ, is weak: its Kane energy 2|p|²/m is 0.09 eV, as a mean over polarisations (0.26 along a, 0.00 along b and 0.00 along c). The first transition at that point whose mean Kane energy is 1 eV or more lies 2.75 eV higher.", "Some polarisation reaches 1 per μm at 1.56 eV, and at 1.64 eV all of them do, a spread of 0.08 eV. By axis, it is first reached at 1.56 eV along a, 1.62 eV along b and 1.64 eV along c.", "Up to 9 eV, the mean ε₂, smoothed by 0.1 eV, has peaks of 4.2 at 2.2 eV, 8.1 at 3.6 eV and 9.0 at 4.8 eV.", "Light of 589 nm lies above the direct gap, so the index there is the real part of a complex one, which we haven't tested and which can change fast with the wavelength. The mean index doesn't rise from 656 nm to 486, where it is 3.17 and 2.74, so it has no Abbe number.", "Sunlight (AM1.5G) offers 31.9 mA/cm² above the band gap of 1.42 eV, of which a film 500 nm thick on a mirror, with no reflection at its front, absorbs 25.5 by direct transitions. With only the radiative loss of a perfect absorber with that gap, a film's efficiency would be 26.4%. That is as uncertain as the absorption near the edge.", "The shift exceeds the gap that it corrects, so the strength of the absorption near the edge is uncertain. Where that absorption is strong, the index is uncertain too, even at long wavelengths. In a magnet one shift for all transitions is crude, and those within an ion's own shell, which colour many such crystals, are missing. With Tl, spin–orbit coupling could lower the edge by anything from almost nothing to about 1.2 eV, and no value from this spectrum is corrected for that. If p, d or f levels of Tl form a band edge, spin–orbit coupling mixes them, which can brighten a weak or forbidden transition, though not one that parity forbids, and can shrink the spread between polarisations."]}, "run_times": {"this_property": ["HSE06 single point with band energies (16 atoms, 24 k-points, bands at 2 k-points, spin-polarised): 83 s on 16 vCPUs (Intel Xeon).", "r²SCAN+rVV10 single point with independent-particle optics (16 atoms, 320 k-points, 172 bands, k·p interpolation between the k-points, spin-polarised): 4.1 min on 16 vCPUs (Intel Xeon).", "r²SCAN+rVV10 single point with independent-particle optics (16 atoms, 320 k-points, 1 k-point for the optics, 44 empty bands, spin-polarised): 3.5 min on 16 vCPUs (Intel Xeon).", "Together these used 2.4 vCPU-hours."]}}